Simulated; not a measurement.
{"formula": "Pb3Po2At2", "space_group": "C2/m", "property": "orbital make-up of the electronic states", "method": {"name": "r²SCAN+rVV10, with Löwdin's projections of the states", "program": "our DFT code", "known_error": "In our tests on 61 crystals, our DFT code and VASP agreed within 0.05 eV on a centre and 1 point on a share nine times in ten, but another choice of orbitals often changes a share by 10 to 60% of itself, and typically moves a centre by 0.1 eV, or by 0.3 for an early metal's d and 0.7 for a metal's p."}, "notes": ["Our DFT code projects the states on free atoms' orbitals, made orthogonal by Löwdin's method, and our own script averages over energy, so counts and shares are approximate.", "A shell's centre is the mean energy of the middle 80% of its filled states, over all its element's atoms, and its marks are the means around their 10% and 90% points. Its count includes its share of the bonds, so a formally empty shell has one too.", "Energies are from the valence-band top, and states are counted down to −17 eV. A shell may have gaps between its marks, so its centre is a mean and needn't be a level. Weight in a distant band can pull a mark far out, and the centre too.", "The shares of the highest filled and the lowest empty state are means over any states that are degenerate with them. Those within 0.3 eV can differ, since a flatter band nearby can outweigh that state.", "The rest of the states lies in shells that aren't named, such as most elements' outer s, or in no orbital, as between the atoms.", "These states are calculated without spin–orbit coupling, which would split At 6p, Pb 6p and Po 6p, and could mix or swap the make-up of the band edges.", "The remaining notes are on the crystal's structure and ground state.", "Nearly all the compounds of At and Po from which the hull is built are copies of like elements' compounds, so a missing competing phase is likelier than usual.", "Spin–orbit coupling, left out unless a result names it, is strong in At. In our r²SCAN tests it raised four astatides' formation energies by 0.2 eV per At atom, lowered KAtF₄'s by as much, and narrowed the astatides' gaps by up to 0.9 eV.", "Without spin–orbit coupling, the gap in r²SCAN+rVV10 of a compound of Pb, Bi or Po can be far wider than the real one, as it is in PbTe and Bi₂Te₃.", "With spin–orbit coupling a gap in r²SCAN+rVV10 is usually too narrow, so it needn't be nearer the real one than the gap without."], "structure": {"cell": {"a": 15.355, "b": 4.652, "c": 8.005, "beta": 98.96}, "sites": [["Pb", "2a", 0, 0, 0], ["Pb", "4i", 0.2613, 0, 0.7824], ["Po", "4i", 0.378, 0, 0.1437], ["At", "4i", 0.1159, 0, 0.3831]], "relaxed_in": "r²SCAN+rVV10", "starting_structure": "a guess, made by putting other elements into another crystal's structure, with its cell estimated from like compounds, by learned potentials and a fit to DFT's volumes"}, "values": {"filled_shells": {"Pb 6s": {"electrons_per_atom": 2.0, "centre_eV": -7.93, "lower_mark_eV": -9.1, "upper_mark_eV": -2.8}, "Pb 6p": {"electrons_per_atom": 1.8, "centre_eV": -2.99, "lower_mark_eV": -9.6, "upper_mark_eV": -1.2}, "Po 6p": {"electrons_per_atom": 4.3, "centre_eV": -1.85, "lower_mark_eV": -5.0, "upper_mark_eV": -0.6}, "At 6p": {"electrons_per_atom": 5.2, "centre_eV": -2.39, "lower_mark_eV": -3.8, "upper_mark_eV": -1.1}}, "shares_within_0.3_eV_of_the_valence_band_top_percent": {"Po 6p": 66, "Pb 6s": 16, "Pb 6p": 8, "At 6p": 8, "the rest": 2}, "shares_within_0.3_eV_of_the_conduction_band_bottom_percent": {"Pb 6p": 74, "Po 6p": 6, "At 6p": 5, "Pb 6s": 1, "the rest": 14}, "shares_of_the_highest_filled_state_percent": {"Po 6p": 72, "Pb 6s": 18, "At 6p": 7, "Pb 6p": 1, "the rest": 2}, "shares_of_the_lowest_empty_state_percent": {"Pb 6p": 79, "Po 6p": 2, "At 6p": 2, "the rest": 17}}, "ground_state": {"method": "r²SCAN+rVV10", "program": "our DFT code", "energy_above_hull_meV_per_atom": 23, "magnetic_order": "none"}, "run_times": {"this_property": ["Our DFT code, r²SCAN+rVV10 single point with density of states (7 atoms, 196 k-points, 1,183-point k-mesh for the density of states): 48 s on 16 vCPUs (Intel Xeon)."]}}